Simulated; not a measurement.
{"formula": "Y3MgRhIr2In2", "space_group": "Amm2", "property": "electric field gradients and quadrupole couplings", "method": {"name": "r²SCAN", "program": "dft", "known_error": "These runs use's own PAW data, which differ from the ground state's."}, "notes": ["The gradients are for atoms at rest. Vzz is the tensor's principal value of largest size. A coupling is the size of eQVzz/h, for the isotope's tabulated quadrupole moment Q (Stone, IAEA, INDC(NDS)-0833, 2021). A site's number counts its element's sites in the structure's order.", "Spin–orbit coupling is left out, which can move the gradients at and beside Ir and In. In our tests it moved some heavy elements' by next to nothing, and Bi's in Bi₂Se₃ by over half.", "At Y1, Y2, Mg, Rh and In, a coarser mesh of k-points may change the gradient by up to a quarter, or by 0.04 × 10²¹ V/m² where it is small."], "caution": "Some of these results are doubtful; see the notes after them.", "values": {"sites": {"Y1": {"Vzz_1e21_V_per_m2": -3.91, "asymmetry": 0.72}, "Y2": {"Vzz_1e21_V_per_m2": 3.16, "asymmetry": 0.47}, "Mg": {"Vzz_1e21_V_per_m2": -0.7, "asymmetry": 0.67, "isotope": "25Mg", "quadrupole_coupling_size_MHz": 3.35, "highest_NQR_line_MHz": 0.936}, "Rh": {"Vzz_1e21_V_per_m2": -7.55, "asymmetry": 0.05}, "Ir": {"Vzz_1e21_V_per_m2": 22.4, "asymmetry": 0.58, "Vzz_axis": "along a", "isotope": "191Ir", "quadrupole_coupling_size_MHz": 443, "highest_NQR_line_MHz": 234}, "In": {"Vzz_1e21_V_per_m2": 3.43, "asymmetry": 0.94, "isotope": "115In", "quadrupole_coupling_size_MHz": 64.1, "highest_NQR_line_MHz": 9.87}}}, "structure": {"cell": {"a": 3.959, "b": 12.911, "c": 7.379}, "sites": [["Y", "2a", 0, 0, 0], ["Y", "4d", 0, 0.2084, 0.3911], ["Mg", "2b", 0.5, 0, 0.3488], ["Rh", "2a", 0, 0, 0.5992], ["Ir", "4e", 0.5, 0.1628, 0.0988], ["In", "4e", 0.5, 0.1276, 0.7166]], "relaxed_in": "r²SCAN", "starting_structure": "a calculated one from the Open Quantum Materials Database"}, "ground_state": {"method": "r²SCAN", "program": "dft", "energy_above_hull_meV_per_atom": 13, "magnetic_order": "none"}, "notes_on_the_results": {"notes": ["By Löwdin's projections in the DFT code, Ir's d orbitals hold 8.29 electrons, and dxy + dx²−y² − (dxz + dyz)/2 − dz² is −0.02, with z along the axis of Vzz. These counts move charge from anions to cations, so they compare only between sites with like neighbours, and to about 0.03 electron. A positive imbalance makes Vzz more positive, but uneven p orbitals, which aren't counted, often outweigh it.", "The gradient at Ir is less sure than the known error says.", "Where the asymmetry is near 1, Vzz's sign and axis say little."]}, "run_times": {"this_property": ["r²SCAN single point with electric field gradients (9 atoms, 2,112 k-points): 3.6 min on 4 vCPUs (Intel Xeon).", "r²SCAN single point with electric field gradients on a coarser k-mesh as a check (9 atoms, 1,040 k-points): 41 s on 4 vCPUs (Intel Xeon).", "r²SCAN single point (9 atoms, 480 k-points): 46 s on 4 vCPUs (AMD EPYC).", "Together these used 20 vCPU-minutes."]}}